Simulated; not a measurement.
{"formula": "SrAl2Te4", "space_group": "I422", "property": "electric field gradients and quadrupole couplings", "method": {"name": "r²SCAN+rVV10", "program": "dft", "known_error": "In our tests on 74 crystals, 83 quadrupole couplings of various elements lay typically 10% from the measured ones, and within 25% four times in five, though small ones can be far off."}, "notes": ["The gradients are for atoms at rest. Vzz is the tensor's principal value of largest size. A coupling is the size of eQVzz/h, for the isotope's tabulated quadrupole moment Q (Stone, IAEA, INDC(NDS)-0833, 2021).", "Spin–orbit coupling is left out, which can move the gradients at and beside Te. In our tests it moved some heavy elements' by next to nothing, and Bi's in Bi₂Se₃ by over half.", "The remaining notes are on the crystal's structure and ground state.", "The gap in r²SCAN+rVV10 is typically 20 to 30% too narrow, by our tests.", "With spin–orbit coupling a gap in r²SCAN+rVV10 is usually too narrow, so it needn't be nearer the real one than the gap without."], "caution": "The crystal's structure or ground state is in some doubt; see the notes after the results.", "values": {"sites": {"Sr": {"Vzz_1e21_V_per_m2": 1.46, "asymmetry": 0.0, "isotope": "87Sr", "quadrupole_coupling_size_MHz": 10.7, "highest_NQR_line_MHz": 1.79}, "Al": {"Vzz_1e21_V_per_m2": 0.41, "asymmetry": 0.25, "Vzz_axis": "at right angles to c", "isotope": "27Al", "quadrupole_coupling_size_MHz": 1.46, "highest_NQR_line_MHz": 0.433}, "Te": {"Vzz_1e21_V_per_m2": -24.6, "asymmetry": 0.42}}}, "structure": {"cell": {"a": 8.312, "c": 6.688}, "sites": [["Sr", "2a", 0, 0, 0], ["Al", "4c", 0, 0.5, 0], ["Te", "8j", 0.1727, 0.6727, 0.25]], "relaxed_in": "r²SCAN+rVV10", "starting_structure": "a calculated one from the Materials Project"}, "ground_state": {"method": "r²SCAN+rVV10", "program": "dft", "energy_above_hull_meV_per_atom": 13, "magnetic_order": "none"}, "notes_on_the_results": {"notes": ["By Löwdin's projections, Al's p orbital along the axis of Vzz holds 0.61 electrons, and the two across it 0.61 each on average. These counts move charge from anions to cations, so they compare only between sites with like neighbours, and to about 0.03 electron. In our tests an imbalance of under 0.2 electron followed the gradient poorly.", "The remaining notes are on the crystal's structure and ground state.", "The crystal lies 13 meV per atom above another structure of this formula, one built by analogy with a form of BaAl₂Te₄, in space group P4/nbm."]}, "run_times": {"this_property": ["r²SCAN+rVV10 single point with electric field gradients (7 atoms, 192 k-points): 15 s on 4 vCPUs (AMD EPYC).", "r²SCAN+rVV10 single point (7 atoms, 192 k-points): 17 s on 4 vCPUs (AMD EPYC).", "Together these used 2.1 vCPU-minutes."]}}